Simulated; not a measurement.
{"material": "amorphous B₇₀Si₂₂Na₈ oxide", "family": "silicate glasses and oxynitrides", "design": {"base": "B", "second": "Si", "second_percent": 22, "third": "Na", "third_percent": 8, "fourth": null, "fourth_percent": 0, "nitrogen": 0}, "nominal_atomic_percent": {"B": 27.67, "Na": 3.16, "O": 60.47, "Si": 8.7}, "method": "The learned potential PET-MAD-S 1.6 cooled 6 melts of about 98 atoms (starting temperature 3500 to 4300 K) at 95 to 120 K/ps, with its pressure corrected to DFT's, to 45% of their starting temperature, and then to 300 K in a few ps. r²SCAN+rVV10 then relaxed each glass's atoms and volume at 0 K. Springs kept the hot anions from pairing. So fast a quench leaves more disorder than a real glass has, and the composition may really crystallise or unmix. VASP then calculated the cells in r²SCAN+rVV10 at one k-point, without spin. A learned potential proposes how the ions follow a strain or a field, and directions in which it slides are pinned. That can leave one cell's modulus a fifth too high. The moduli are Voigt's averages, an upper bound. Neighbours are counted within 1.32 times the cation's usual distance to its three nearest anions, and their means are over the cations. The mean bond length averages each kind of bond's median. The formation energy is from the elements' crystals and molecules, with no correction. The electrons' responses are plain r²SCAN's. The spectrum is of independent electrons on a finer mesh, with the empty bands raised by HSE06's shift. Tauc's line is fitted where α is 30,000 to 200,000 per cm, and no gap is given where it ends well below the cells' lowest transitions. The index is at 633 nm, from ε∞ in a finite field, with that spectrum's dispersion.", "check_against_measurements": {"summary": "Against measurements on dense films and bulk glasses of oxides and oxynitrides, this method's mean error, and its root-mean-square error in a change, were: density 1% low and 5% (45 cases); Young's modulus 18% low and 21% (29 cases); index 1% high and 3% (34 cases); dielectric constant κ 3% low and 37% (76 cases); Tauc gap 13% low and 23% (31 cases, and 1 with no value). Over amorphous materials of all sorts, they were 1% high and 2% for 50 bond lengths, and 1% high and 13% for 53 coordination numbers. No formation energy or thermal conductivity was compared.", "properties": {"density": {"bar": "met", "least_change_taken_as_resolved": "12%"}, "Young's modulus": {"bar": "missed, with an error in a change of 21% (23% among films), against a bar of 11% and 64% for predicting no change", "least_change_taken_as_resolved": "26%"}, "refractive index": {"bar": "missed, with an error in a change of 4.1% among films, against a bar of 3.5% and 19% for predicting no change", "least_change_taken_as_resolved": "7%"}, "dielectric constant κ": {"bar": "missed, with an error in a change of 37% (45% among films), against a bar of 15% and 90% for predicting no change", "least_change_taken_as_resolved": "57%"}, "Tauc gap": {"bar": "missed, with an error in a change of 23%, against a bar of 9% and 39% for predicting no change", "least_change_taken_as_resolved": "26%"}, "mean bond length": {"bar": "missed, with an error in a change of 2.7% among films, against a bar of 2% and 22% for predicting no change", "least_change_taken_as_resolved": "4%"}, "mean coordination number": {"bar": "missed, with an error in a change of 13% (15% among films), against a bar of 10% and 69% for predicting no change", "least_change_taken_as_resolved": "17%"}}}, "density_g_per_cm3": {"mean": 2.104, "standard_error": 0.038, "cells": 6}, "youngs_modulus_gpa": {"mean": 34.786, "standard_error": 2.844, "cells": 4}, "refractive_index": {"mean": 1.492, "standard_error": 0.011, "cells": 4}, "static_dielectric_constant": {"mean": 4.209, "standard_error": 0.12, "cells": 4}, "tauc_gap_ev": {"mean": 7.647, "standard_error": 0.06, "cells": 4}, "mean_coordination": {"mean": 3.476, "standard_error": 0.031, "cells": 6}, "mean_bond_length_angstrom": {"mean": 1.578, "standard_error": 0.013, "cells": 6}, "formation_energy_ev_per_atom": {"mean": -2.626, "standard_error": 0.006, "cells": 6}, "neighbours": {"B": {"O": {"number": 3.067, "median_distance_angstrom": 1.372}}, "Na": {"O": {"number": 5.526, "median_distance_angstrom": 2.474}}, "O": {"B": {"number": 1.404, "median_distance_angstrom": 1.372}, "Na": {"number": 0.295, "median_distance_angstrom": 2.474}, "Si": {"number": 0.576, "median_distance_angstrom": 1.621}}, "Si": {"O": {"number": 4.02, "median_distance_angstrom": 1.621}}}, "spectrum": {"note": "Near and below the gap it includes the defect states that so fast a quench leaves.", "photon_energy_ev": [6.6, 7.1, 7.6, 8.1, 8.6, 9.1, 9.6, 10.1, 10.6], "epsilon_2": [0.006, 0.015, 0.037, 0.114, 0.322, 0.79, 1.353, 1.84, 1.888]}, "notes_on_the_results": {"remarks": ["Cell 4 gave no elastic constants. They came out unstable, which this method's noise can cause.", "Cell 6 gave no elastic constants. They came out unstable, which this method's noise can cause.", "HSE06's highest filled and lowest empty levels at Γ, which may be a defect's, lie 6.53, 6.36, 6.53, 6.23 eV apart in the cells. It puts the six levels on each side of the gap 1.10 eV further apart, on average, than r²SCAN does.", "Tauc's line is fitted to the cells' mean r²SCAN spectrum of independent electrons, raised by that much, where α is 30,000 to 200,000 cm⁻¹. α first reaches 10,000 cm⁻¹ at 7.70 eV and 100,000 cm⁻¹ at 8.75 eV.", "The cells' own indices are 1.518, 1.468, 1.501, 1.480, and those cells' mean density is 2.117 g/cm³."]}, "run_times": ["melt and quench on the learned potential PET-MAD-S 1.6, 6 runs (96 to 100 atoms): 2,977 to 4,267 s each on 4 vCPUs (Intel Xeon).", "r²SCAN+rVV10 relaxation in VASP, 6 runs (96 to 100 atoms): 432 to 1,815 s each on 16 vCPUs (AMD EPYC, Intel Xeon).", "r²SCAN response to a field in VASP, 4 runs (96 to 99 atoms): 671 to 1,429 s each on 16 vCPUs (AMD EPYC, Intel Xeon).", "r²SCAN+rVV10 force constants in VASP, 4 runs (96 to 99 atoms): 733 to 1,466 s each on 16 vCPUs (AMD EPYC, Intel Xeon).", "r²SCAN+rVV10 elastic constants in VASP, 4 runs (96 to 99 atoms): 1,080 to 1,579 s each on 16 vCPUs (AMD EPYC, Intel Xeon).", "HSE06 levels in VASP, 4 runs (96 to 99 atoms): 70 to 166 s each on 16 vCPUs (AMD EPYC, Intel Xeon).", "r²SCAN optical spectrum in VASP, 4 runs (96 to 99 atoms): 365 to 825 s each on 16 vCPUs (AMD EPYC, Intel Xeon).", "r²SCAN+rVV10 elastic constants in VASP, with no result, 2 runs: 1,504 to 2,110 s each on 16 vCPUs (AMD EPYC)."]}